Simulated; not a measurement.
{"formula": "CaYRh2", "space_group": "P4/mmm", "property": "Bader charges", "method": {"name": "r²SCAN, with Bader's analysis of the density", "program": "our DFT code", "known_error": "In our tests on over 100 crystals, our DFT code's and VASP's mean charges of an element differed by 0.01 e in the median, and by about 0.3 e at most, in perchlorates, where our DFT code's match a calculation with all the electrons."}, "notes": ["A Bader charge is not an oxidation state: in a salt it's usually smaller, and in an alloy it also counts how the atoms share the space.", "Our own script averages the atoms' charges, and gives any maximum of the density on a bond between two like atoms of a non-metal or metalloid to those atoms.", "Electrons between the atoms, as in an electride, count as an atom's unless the density has a maximum there."], "caution": "The crystal's structure or ground state is in some doubt; see the notes after the results.", "structure": {"cell": {"a": 3.403, "c": 6.859}, "sites": [["Ca", "1a", 0, 0, 0], ["Y", "1b", 0, 0, 0.5], ["Rh", "2h", 0.5, 0.5, 0.2653]], "relaxed_in": "r²SCAN", "starting_structure": "a calculated one from the Alexandria database"}, "values": {"mean_charges_e": {"Ca": 1.28, "Y": 1.59, "Rh": -1.44}, "mean_basin_volumes_Å3": {"Ca": 12.9, "Y": 14.2, "Rh": 26.1}}, "ground_state": {"method": "r²SCAN", "program": "our DFT code", "energy_above_hull_meV_per_atom": 18, "magnetic_order": "none"}, "notes_on_the_results": {"notes": ["The remaining notes are on the crystal's structure and ground state.", "Learned potentials relaxed some other structures of this formula and put them higher, and DFT didn't calculate them, so one may still be lower."]}, "run_times": {"this_property": ["Our DFT code, r²SCAN single point with Bader charges (4 atoms, 2,700 k-points): 17 s on 4 vCPUs (AMD EPYC)."]}}